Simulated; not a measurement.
{"material": "amorphous SiO₂/largely crystalline HfO₂ with an oxide layer of 75% Sc and 25% In", "family": "dipole layers between amorphous silica and largely crystalline hafnia", "design": {"dopant": "Sc", "codopant": "In", "share": 25}, "added_cations_1e14_per_cm2": {"In": 1.81, "Sc": 5.44}, "method": "Learned potentials made this structure. NEP89 quenched the two films, and PET-MAD relaxed them, and then, with every mass set to 25 u, melted the middle of the stack at 5000 K, held it at 3200 K for 4.5 ps, cooled it to 1400 K in 9 ps and then to 100 K, and relaxed it. r²SCAN at 500 eV (PAW, Γ point, dipole correction) then relaxed it for up to 12 steps, towards 0.12 eV/Å. Atoms tagged 0 stayed where the potentials put them, and those tagged 2 moved as one body. The undoped stacks' and crystalline oxides' values were calculated beforehand in the DFT code, with the same PAW files. A threshold shift is the vacuum step of a blank, which is the same stack with a layer of HfO₂, less this stack's.", "check_against_measurements": "This method missed its check: for six elements, differences between mean shifts were 0.32 V off, where 0.25 was allowed and predicting no change gives 0.44. That supports a large change's direction, and not its size. The other quantities are unchecked. No measured shift was compared for In. Measured with Sc alone, in other stacks: −0.05 V for a whole film of its oxide, with fixed charge taken out (Adachi et al., ECS Transactions 11(4), 157, 2007).", "limits": "There is no silicon channel, gate metal or fixed charge, and the layer was put at the interface by hand. The potentials have no explicit long-range electrostatics. PET-MAD's energies favour large dipoles more than r²SCAN's do, so it probably exaggerates differences between layers. The slab's free faces can set its gap. The melt's height is fixed by an assumed volume for each oxide, which the added thickness mostly repeats.", "note": "This is one small glass. Its step scatters from glass to glass by 0.6 to 1.2 V, depending on the layer, so only the mean of many is a prediction. A state's shares are as the DFT code divides it among the atoms, and another division would give other shares.", "zero_of_the_shifts": "The blank only adds HfO₂ to HfO₂, which should shift nothing, yet its vacuum step lies 0.26 ± 0.05 V from that of the stack with no layer, for an unknown cause. So the zero of these shifts is unsure by about that much, and those from the blank were mostly more negative than the measured ones. This layer's mean shift is negative from the blank and positive from the stack with no layer, so the calculation doesn't show which way it moves a threshold.", "threshold_shift_of_all_cells_V": {"mean": -0.006, "standard_error": 0.071, "cells": 124, "mean_from_the_stack_with_no_layer": 0.261}, "r2SCAN": {"vacuum_step_hafnia_less_silica_eV": -1.167, "slab_gap_eV": 4.009, "highest_filled_state_shares": {"O": 0.95, "Si": 0.01, "Hf": 0.02, "Sc": 0.02, "In": 0.01}, "lowest_empty_state_shares": {"O": 0.45, "Si": 0.0, "Hf": 0.54, "Sc": 0.01, "In": 0.0}, "threshold_shift_V": -0.109, "largest_force_left_eV_per_angstrom": 0.073, "dopants": {"In": {"effective_coordination_number": 4.55, "oxygen_bond_angstrom": 2.123, "share_of_its_oxygens_on_Si": 0.36, "share_of_its_oxygens_on_Hf": 0.64}, "Sc": {"effective_coordination_number": 4.57, "oxygen_bond_angstrom": 2.05, "share_of_its_oxygens_on_Si": 0.54, "share_of_its_oxygens_on_Hf": 0.5}}, "Si_O_Si_bridges": 41, "oxygens_on_one_Si": 14, "O_O_bonds": 0}, "structure_from_the_learned_potentials": {"cell_angstrom": [10.5, 10.5, 29.0], "elements": "O O O O O O Si O Si Si Si O O O O O Si Si Si O O O O O O Si Si Si O O O Si O O O O Si O O O O Si O O O O Si Si O O Si Si O O Si O O O O O Si Si Si Si O O O Si O O O Si O O Hf O O Hf Hf Hf O O O Hf O O O O Hf O O O Hf O O Hf O O O O Hf O Hf O O Hf O O O O O O Hf Hf Hf O Hf Hf O O O Hf Hf O Hf O O O Hf O Hf O O O O O O O O Hf Hf O O Hf O O Sc O O O O O Sc Sc O Sc In O O O Sc In O Sc", "tags": "01000110010010111010110110011101111010000110111101110000110000011010101022221112112112212212212122211122122221112211111112221112121121212122221111111111111111111111", "positions_angstrom": [[2.609, 7.785, 8.332], [8.315, 8.366, 11.888], [5.663, 5.964, 8.549], [4.306, 8.141, 6.384], [8.296, 1.01, 6.22], [6.916, 1.204, 14.993], [8.113, 9.924, 11.306], [8.242, 5.737, 7.544], [5.286, 4.387, 8.483], [10.124, 3.316, 12.07], [10.488, 8.053, 6.498], [6.395, 3.799, 7.474], [3.718, 3.12, 11.741], [2.153, 3.563, 5.764], [5.454, 3.671, 9.88], [1.235, 9.686, 9.573], [2.417, 4.06, 11.549], [8.825, 5.439, 6.058], [1.274, 8.117, 9.163], [3.838, 4.085, 7.821], [5.152, 1.13, 10.566], [4.372, 2.818, 15.541], [0.274, 1.742, 6.054], [9.564, 10.447, 10.804], [9.644, 8.933, 17.189], [6.728, 1.001, 6.551], [0.624, 3.317, 6.298], [1.936, 0.477, 14.464], [7.545, 6.973, 9.896], [2.883, 8.195, 12.221], [6.477, 1.127, 8.179], [5.842, 0.212, 9.334], [9.43, 1.99, 12.628], [7.099, 9.994, 10.059], [6.237, 3.22, 12.245], [6.797, 8.0, 7.568], [0.72, 3.326, 9.437], [1.538, 8.068, 5.98], [9.853, 0.628, 8.248], [2.889, 5.972, 6.309], [6.051, 10.086, 6.127], [1.835, 7.053, 11.919], [0.97, 1.742, 9.785], [4.785, 4.361, 5.404], [1.52, 1.975, 15.045], [2.03, 4.109, 9.969], [5.14, 2.724, 11.123], [0.138, 0.367, 9.633], [9.567, 6.902, 5.76], [9.962, 3.679, 10.446], [6.946, 10.304, 14.138], [6.99, 7.331, 11.404], [9.976, 4.324, 5.728], [4.895, 9.647, 8.448], [7.15, 6.618, 8.361], [6.222, 2.207, 5.567], [2.842, 0.392, 13.142], [1.171, 7.174, 10.439], [7.487, 4.775, 5.295], [0.604, 3.731, 7.852], [3.409, 4.463, 6.287], [5.507, 8.925, 7.13], [6.265, 3.812, 5.853], [6.256, 4.694, 13.078], [2.533, 5.59, 12.037], [0.049, 7.833, 8.15], [9.465, 4.419, 13.079], [2.859, 7.511, 6.748], [5.366, 9.907, 14.137], [9.984, 9.557, 6.149], [7.488, 0.177, 12.617], [9.77, 0.587, 6.641], [8.93, 3.542, 21.691], [1.937, 8.793, 21.698], [7.18, 10.207, 22.176], [3.68, 1.147, 23.705], [8.733, 6.061, 17.39], [5.602, 3.738, 19.503], [1.964, 3.925, 19.469], [5.432, 2.294, 23.279], [3.818, 4.668, 20.042], [5.708, 8.254, 11.648], [3.686, 8.838, 23.656], [1.99, 0.63, 19.376], [2.064, 6.216, 18.94], [1.933, 6.071, 21.888], [7.183, 6.398, 23.701], [9.418, 7.16, 14.945], [7.182, 4.957, 22.175], [1.933, 3.543, 21.694], [7.142, 4.256, 14.406], [5.435, 3.54, 21.692], [3.681, 10.206, 22.18], [7.238, 10.058, 20.095], [8.932, 8.791, 21.695], [8.937, 5.492, 19.189], [0.183, 6.398, 23.703], [5.43, 0.82, 21.891], [7.182, 1.148, 23.701], [1.958, 8.828, 18.505], [7.999, 7.622, 16.424], [0.191, 4.93, 20.12], [8.931, 2.295, 23.276], [3.683, 3.589, 23.65], [3.768, 10.234, 20.018], [1.934, 7.542, 23.28], [1.932, 0.821, 21.89], [0.181, 1.149, 23.703], [3.684, 6.396, 23.701], [9.8, 7.441, 19.525], [9.023, 3.533, 18.558], [1.415, 3.698, 17.484], [0.182, 10.208, 22.179], [3.682, 4.957, 22.175], [8.9, 9.319, 19.043], [7.25, 8.558, 18.102], [3.151, 6.998, 17.445], [2.52, 3.614, 15.79], [5.709, 0.528, 17.549], [2.86, 10.327, 15.684], [3.763, 5.213, 16.672], [5.433, 7.543, 23.277], [1.932, 2.294, 23.279], [0.181, 8.839, 23.654], [5.516, 9.614, 19.006], [3.131, 2.287, 19.178], [4.905, 5.073, 13.845], [8.932, 0.818, 21.888], [1.214, 7.751, 19.915], [5.43, 8.792, 21.692], [5.563, 4.815, 15.792], [6.338, 6.589, 16.022], [5.433, 6.069, 21.886], [0.24, 9.956, 20.1], [7.18, 8.84, 23.651], [8.848, 2.532, 16.026], [7.182, 3.591, 23.653], [1.194, 0.646, 17.575], [0.179, 3.59, 23.65], [0.182, 4.958, 22.176], [8.933, 7.543, 23.28], [8.933, 6.07, 21.889], [8.868, 0.87, 18.371], [8.988, 2.147, 19.953], [1.232, 3.314, 12.338], [1.628, 4.907, 14.753], [1.073, 9.284, 16.611], [7.925, 9.188, 14.758], [0.542, 7.205, 12.919], [1.936, 7.609, 16.108], [4.594, 8.134, 18.14], [6.919, 2.242, 19.606], [0.021, 5.7, 14.168], [4.206, 9.506, 12.464], [7.088, 5.032, 20.001], [8.298, 2.624, 14.133], [4.688, 0.784, 15.717], [0.542, 2.179, 19.786], [6.916, 5.9, 12.199], [6.122, 3.692, 17.525], [7.293, 1.972, 17.403], [10.459, 2.205, 17.169], [0.581, 9.988, 14.542], [9.751, 8.639, 13.759]]}, "structure_after_r2SCAN": {"cell_angstrom": [10.5, 10.5, 29.0], "elements": "O O O O O O Si O Si Si Si O O O O O Si Si Si O O O O O O Si Si Si O O O Si O O O O Si O O O O Si O O O O Si Si O O Si Si O O Si O O O O O Si Si Si Si O O O Si O O O Si O O Hf O O Hf Hf Hf O O O Hf O O O O Hf O O O Hf O O Hf O O O O Hf O Hf O O Hf O O O O O O Hf Hf Hf O Hf Hf O O O Hf Hf O Hf O O O Hf O Hf O O O O O O O O Hf Hf O O Hf O O Sc O O O O O Sc Sc O Sc In O O O Sc In O Sc", "tags": "01000110010010111010110110011101111010000110111101110000110000011010101022221112112112212212212122211122122221112211111112221112121121212122221111111111111111111111", "positions_angstrom": [[2.609, 7.785, 8.332], [8.445, 8.272, 11.835], [5.663, 5.964, 8.549], [4.306, 8.141, 6.384], [8.296, 1.01, 6.22], [7.14, 1.015, 15.006], [8.177, 9.831, 11.27], [8.242, 5.737, 7.544], [5.286, 4.387, 8.483], [10.257, 3.269, 12.036], [10.488, 8.053, 6.498], [6.395, 3.799, 7.474], [3.834, 3.035, 11.774], [2.153, 3.563, 5.764], [5.446, 3.656, 9.868], [1.26, 9.659, 9.564], [2.549, 3.968, 11.502], [8.825, 5.439, 6.058], [1.276, 8.092, 9.16], [3.838, 4.085, 7.821], [5.232, 1.089, 10.55], [4.629, 2.584, 15.429], [0.274, 1.742, 6.054], [9.605, 10.38, 10.765], [9.946, 8.667, 17.077], [6.728, 1.001, 6.551], [0.624, 3.317, 6.298], [2.161, 0.294, 14.38], [7.617, 6.906, 9.877], [2.998, 8.122, 12.022], [6.477, 1.127, 8.179], [5.884, 0.174, 9.325], [9.573, 1.905, 12.502], [7.136, 9.928, 10.041], [6.396, 3.127, 12.149], [6.797, 8.0, 7.568], [0.793, 3.301, 9.419], [1.538, 8.068, 5.98], [9.853, 0.628, 8.248], [2.889, 5.972, 6.309], [6.051, 10.086, 6.127], [1.96, 6.951, 11.815], [0.998, 1.71, 9.758], [4.785, 4.361, 5.404], [1.741, 1.769, 15.007], [2.162, 3.995, 9.922], [5.232, 2.665, 11.098], [0.165, 0.341, 9.61], [9.567, 6.902, 5.76], [10.076, 3.713, 10.443], [7.131, 10.124, 14.142], [7.135, 7.218, 11.408], [9.976, 4.324, 5.728], [4.895, 9.647, 8.448], [7.15, 6.618, 8.361], [6.222, 2.207, 5.567], [3.052, 0.271, 13.05], [1.182, 7.089, 10.391], [7.487, 4.775, 5.295], [0.604, 3.731, 7.852], [3.409, 4.463, 6.287], [5.507, 8.925, 7.13], [6.265, 3.812, 5.853], [6.442, 4.553, 13.035], [2.699, 5.514, 11.922], [0.049, 7.833, 8.15], [9.653, 4.314, 13.123], [2.859, 7.511, 6.748], [5.564, 9.71, 14.162], [9.984, 9.557, 6.149], [7.618, 0.061, 12.62], [9.77, 0.587, 6.641], [9.349, 3.237, 21.543], [2.356, 8.488, 21.55], [7.6, 9.902, 22.028], [4.1, 0.842, 23.557], [9.109, 5.767, 17.208], [6.013, 3.455, 19.368], [2.363, 3.645, 19.318], [5.851, 1.989, 23.131], [4.228, 4.366, 19.906], [5.861, 8.136, 11.679], [4.105, 8.533, 23.508], [2.375, 0.361, 19.249], [2.475, 5.915, 18.806], [2.353, 5.766, 21.74], [7.602, 6.093, 23.552], [9.657, 7.026, 14.852], [7.601, 4.652, 22.027], [2.352, 3.238, 21.546], [7.342, 4.044, 14.326], [5.854, 3.235, 21.544], [4.101, 9.901, 22.032], [7.656, 9.822, 19.966], [9.351, 8.486, 21.546], [9.341, 5.202, 19.011], [0.603, 6.092, 23.555], [5.85, 0.514, 21.743], [7.602, 0.843, 23.553], [2.32, 8.477, 18.334], [8.283, 7.36, 16.36], [0.597, 4.649, 19.975], [9.35, 1.99, 23.128], [4.103, 3.284, 23.502], [4.146, 9.924, 19.885], [2.354, 7.237, 23.132], [2.352, 0.516, 21.742], [0.601, 0.844, 23.555], [4.103, 6.091, 23.553], [10.208, 7.133, 19.366], [9.446, 3.248, 18.415], [1.733, 3.434, 17.364], [0.602, 9.903, 22.031], [4.102, 4.652, 22.027], [9.294, 9.029, 18.948], [7.619, 8.171, 18.118], [3.471, 6.8, 17.296], [2.817, 3.448, 15.664], [6.053, 0.218, 17.483], [3.108, 10.085, 15.547], [4.043, 4.962, 16.592], [5.852, 7.238, 23.128], [2.352, 1.989, 23.13], [0.601, 8.534, 23.506], [5.905, 9.29, 18.922], [3.511, 1.996, 18.98], [5.109, 4.921, 13.832], [9.351, 0.513, 21.74], [1.609, 7.429, 19.782], [5.85, 8.486, 21.544], [5.849, 4.573, 15.751], [6.617, 6.344, 15.982], [5.852, 5.764, 21.738], [0.642, 9.637, 19.961], [7.599, 8.535, 23.503], [9.168, 2.254, 15.904], [7.602, 3.286, 23.505], [1.53, 0.33, 17.482], [0.599, 3.285, 23.502], [0.601, 4.653, 22.028], [9.352, 7.238, 23.132], [9.352, 5.765, 21.741], [9.265, 0.586, 18.23], [9.404, 1.862, 19.802], [1.361, 3.235, 12.288], [1.924, 4.719, 14.616], [1.367, 9.0, 16.467], [8.131, 9.008, 14.719], [0.731, 7.066, 12.88], [2.245, 7.343, 15.925], [4.959, 7.9, 17.945], [7.329, 1.974, 19.449], [0.297, 5.565, 14.169], [4.366, 9.325, 12.495], [7.504, 4.753, 19.848], [8.506, 2.432, 14.073], [4.907, 0.575, 15.75], [0.951, 1.884, 19.692], [7.108, 5.791, 12.198], [6.474, 3.392, 17.382], [7.651, 1.657, 17.277], [10.838, 1.894, 16.959], [0.811, 9.803, 14.448], [9.93, 8.499, 13.658]]}, "run_times": ["melt and quench of 2 cells with the learned potential PET-MAD, 64 runs (164 atoms): 2,433 to 5,319 s each on 4 vCPUs (AMD EPYC, Intel Xeon).", "r²SCAN relaxation, 126 runs (164 atoms): 102 to 1,076 s each on 16 vCPUs (AMD EPYC, Intel Xeon).", "HSE06 single point, 4 runs (164 atoms): 652 to 1,494 s each on 16 vCPUs (AMD EPYC, Intel Xeon)."]}